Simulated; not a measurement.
{"formula": "WCo3", "space_group": "I4/mmm", "property": "electric field gradients and quadrupole couplings", "method": {"name": "r²SCAN", "program": "dft", "known_error": "In our tests on 74 crystals, none a known magnet or with a U, 83 quadrupole couplings lay typically 10% from the measured ones, but small ones can be far off, and in four salts with nearly degenerate d orbitals Fe's Mössbauer splittings were mostly 1.6 to 3 times too large."}, "notes": ["The gradients are for atoms at rest. Vzz is the tensor's principal value of largest size. A coupling is the size of eQVzz/h, for the isotope's tabulated quadrupole moment Q (Stone, IAEA, INDC(NDS)-0833, 2021). A site's number counts its element's sites in the structure's order.", "Spin–orbit coupling is left out, which can move the gradients at and beside W. In our tests it moved some heavy elements' by next to nothing, and Bi's in Bi₂Se₃ by over half.", "We haven't compared a gradient at W with measurement, so the known error doesn't cover it.", "The gradients are those of the magnetic state, whose order, uneven filling of the orbitals or slight distortion can give a site a gradient or an asymmetry that the structure's symmetry forbids. Where it makes a site's atoms differ, the largest is given. An NQR line leaves out the hyperfine field of that order, which would split it.", "The remaining notes are on the crystal's structure and ground state.", "r²SCAN puts the magnetic metals Cr, Fe and Co too low in energy beside many of their compounds, so one that has been made can seem unstable, most of all where that element is among its competing phases.", "r²SCAN can give a metal moments that are too large, or that the real one lacks, and can choose the wrong order."], "caution": "Some of these results are doubtful; see the notes after them.", "structure": {"cell": {"a": 3.602, "c": 7.093}, "sites": [["W", "2a", 0, 0, 0], ["Co", "2b", 0, 0, 0.5], ["Co", "4d", 0, 0.5, 0.25]], "relaxed_in": "r²SCAN", "starting_structure": "a calculated one from the Open Quantum Materials Database"}, "values": {"sites": {"W": {"Vzz_1e21_V_per_m2": 0.21, "asymmetry": 0.0}, "Co1": {"Vzz_1e21_V_per_m2": -3.64, "asymmetry": 0.0, "Vzz_axis": "along c", "isotope": "59Co", "quadrupole_coupling_size_MHz": 36.9, "highest_NQR_line_MHz": 7.92}, "Co2": {"Vzz_1e21_V_per_m2": -0.27, "asymmetry": 0.0, "Vzz_axis": "along c", "isotope": "59Co", "quadrupole_coupling_size_MHz": 2.78, "highest_NQR_line_MHz": 0.595}}}, "ground_state": {"method": "r²SCAN", "program": "dft", "energy_above_hull_meV_per_atom": 137, "magnetic_order": "ferromagnetic"}, "notes_on_the_results": {"notes": ["By Löwdin's projections, Co1's d orbitals hold 7.76 electrons, and dxy + dx²−y² − (dxz + dyz)/2 − dz² is −0.14, with z along the axis of Vzz; Co2's d orbitals hold 7.88 electrons, and dxy + dx²−y² − (dxz + dyz)/2 − dz² is +0.02, with z along the axis of Vzz. These counts move charge from anions to cations, so they compare only between sites with like neighbours, and to about 0.03 electron. A positive imbalance makes Vzz more positive, but uneven p orbitals, which aren't counted, often outweigh it.", "At W, a coarser mesh of k-points may change the gradient by up to a quarter, or by 0.04 × 10²¹ V/m² where it is small.", "The remaining notes are on the crystal's structure and ground state.", "Another structure of this formula, a measured one (COD 1524836) in space group P6_3/mmc, lies 49 meV per atom below the crystal."]}, "run_times": {"this_property": ["r²SCAN single point with electric field gradients, 2 runs (4 atoms, spin-polarised): 41 s (8,192 k-points) and 89 s (21,296 k-points) on 16 vCPUs (AMD EPYC).", "r²SCAN single point (4 atoms, 4,800 k-points, spin-polarised): 1.7 min on 4 vCPUs (AMD EPYC).", "Together these used 41 vCPU-minutes."]}}